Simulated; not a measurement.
{"formula": "Ir2Se3", "space_group": "R-3c", "property": "Bader charges", "method": {"name": "r²SCAN, with Bader's analysis of the density", "program": "our DFT code", "known_error": "In our tests on over 100 crystals, our DFT code's and VASP's mean charges of an element differed by 0.01 e in the median, and by about 0.3 e at most, in perchlorates, where our DFT code's match a calculation with all the electrons."}, "notes": ["A Bader charge is not an oxidation state: in a salt it's usually smaller, and in an alloy it also counts how the atoms share the space.", "Our own script averages the atoms' charges, and gives any maximum of the density on a bond between two like atoms of a non-metal or metalloid to those atoms.", "The values leave out spin–orbit coupling."], "values": {"mean_charges_e": {"Ir": 0.26, "Se": -0.17}, "mean_basin_volumes_Å3": {"Ir": 17.8, "Se": 19.9}}, "structure": {"cell": {"a": 6.32, "c": 16.554}, "sites": [["Ir", "12c", 0, 0, 0.1485], ["Se", "18e", 0.2967, 0, 0.25]], "relaxed_in": "r²SCAN", "starting_structure": "a calculated one from the Alexandria database"}, "ground_state": {"method": "r²SCAN", "program": "our DFT code", "energy_above_hull_meV_per_atom": 47, "magnetic_order": "none"}, "notes_on_the_results": {"notes": ["The remaining notes are on the crystal's structure and ground state.", "At its size, the gap in r²SCAN is typically 20 to 40% too narrow, by our tests, and can be under half the real one."]}, "run_times": {"this_property": ["Our DFT code, r²SCAN single point with Bader charges (10 atoms, 6×6×6 k-mesh): 22 s on 4 vCPUs (AMD EPYC)."]}}